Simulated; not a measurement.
{"formula": "La4NiSi3", "space_group": "Pmm2", "property": "surface energy and work function", "of": {"face": "(0 1 1)", "terminations": ["2 La, with NiSi at 1.25 Å beneath it as cut", "2 La, with 2 Si at 1.23 Å beneath it as cut"]}, "method": {"name": "r²SCAN on a slab", "program": "dft", "known_error": "In our r²SCAN tests on four faces of Fe and Ni, work functions were 0.25 to 1.0 eV too low, and Fe's mean surface energy matched measurement; other magnets' are untested."}, "notes": ["The slab was started in the crystal's magnetic order, and no other was tried at the face.", "The surface stress is rough: in our test on one face of a metal, it went from 0.8 to 1.9 N/m with the mesh and the thickness.", "The slab's two sides differ, so its energy and stress are their means, and any pair of numbers is in the order of the terminations.", "The slab is bare and stoichiometric. A learned potential (PET-OMat) chose its cut and starting positions, from which r²SCAN relaxed it, with its middle held. A reconstruction may have been missed, and no other thickness was tried."], "caution": "The crystal's structure or ground state is in some doubt; see the notes after the results.", "structure": {"cell": {"a": 4.075, "b": 4.456, "c": 11.192}, "sites": [["La", "1a", 0, 0, 0], ["La", "1b", 0, 0.5, 0.4891], ["La", "1c", 0.5, 0, 0.7093], ["La", "1d", 0.5, 0.5, 0.2162], ["Ni", "1a", 0, 0, 0.3053], ["Si", "1b", 0, 0.5, 0.7884], ["Si", "1c", 0.5, 0, 0.4102], ["Si", "1d", 0.5, 0.5, 0.9197]], "relaxed_in": "r²SCAN", "starting_structure": "a calculated one from the Alexandria database", "slab": {"atoms": 24, "thickness_A": 12.4, "surface_cell": {"a": 4.08, "b": 12.05, "gamma": 90.0}}}, "values": {"mean_surface_energy_J_per_m2": 1.14, "work_function_eV": [2.39, 2.38], "mean_tensile_surface_stress_averaged_over_directions_N_per_m": 1.1, "outer_atoms_move_out_from_slab_middle_A": [{"La": {"least": -0.45, "greatest": -0.29}}, {"La": {"least": -0.35, "greatest": -0.05}}]}, "ground_state": {"method": "r²SCAN", "program": "dft", "energy_above_hull_meV_per_atom": 79, "magnetic_order": "ferromagnetic", "kind_of_order_is_decided_in_this_method": false}, "notes_on_the_results": {"notes": ["The cut breaks 18.3 La–Si (3.11 to 3.25 Å), 16.3 La–La (3.67 to 3.90 Å) and 6.1 La–Ni (3.03 to 3.18 Å) bonds per nm², for the two new faces together.", "Another cut of this face gives 1.16 J/m², as the mean of its two sides.", "The remaining notes are on the crystal's structure and ground state.", "The magnetic order is undecided, since a rougher run with opposed spins, which are slight within the atomic spheres, ended near or below parallel spins and wasn't followed up. DFT often gives a metal weak moments that the real one lacks, so this one's may not be real."]}, "run_times": {"this_property": ["The learned potential PET-OMat, first guess at the structure, which DFT may not use (8 atoms): 7 s on 4 vCPUs (AMD EPYC).", "The learned potential PET-OMat, screening and relaxations of candidate slabs, 3 runs (at most 96 atoms): from 35 s (1 face) to 1.9 min (12 faces) on 16 vCPUs, summing to 3.2 min.", "r²SCAN relaxation in a fixed cell, 5 runs (spin-polarised, cell with vacuum): from 23 s (8 atoms, 81 k-points, 4 steps) to 9.1 min (24 atoms, 36 k-points, 8 steps) on 16 vCPUs (Intel Xeon), summing to 23 min.", "r²SCAN single point, 8 runs (spin-polarised): from 46 s (8 atoms, 182 k-points, cell with vacuum) to 8.1 min (24 atoms, 70 k-points, cell with vacuum) on 16 vCPUs, summing to 27 min.", "Together these used 14 vCPU-hours.", "These runs were for 5 cuts of its faces together."]}}